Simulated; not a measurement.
{"formula": "NaSbF6", "space_group": "Fm-3m", "property": "Seebeck coefficient against doping and temperature", "of": {"carriers": "holes"}, "method": {"name": "Boltzmann equation at a constant relaxation time, on r²SCAN's bands with spin–orbit coupling", "program": "The DFT code and BoltzTraP2 26.3.1", "known_error": "In our only tests with gaps over 1 eV in r²SCAN, on three oxides and TiCoSb, whose gaps reach 2.2 eV, it fell short of all 14 measured coefficients, typically by a third."}, "notes": ["BoltzTraP2 interpolated the bands from 30 k-points that symmetry leaves distinct, and misses further points near the edges by about 1 meV.", "Each mass is that of one parabolic band with as many holes and the same conductivity or Seebeck coefficient.", "While one sign of carrier conducts, the coefficient depends on how the relaxation time changes with energy, and not on its length. The second set of values has scattering in proportion to the density of states, which in doped crystals missed measurements by more, nearly always falling short, and sometimes had the wrong sign.", "Doping only moves the Fermi level in the static crystal's bands, which is crude at 10²¹ per cm³. Phonon drag and polarons are left out, and whether the crystal can be so doped or so heated isn't calculated.", "The remaining notes are on the crystal's structure and ground state.", "A real form can lie above another if it is made at high pressure or temperature. DFT can also misrank two forms, as r²SCAN puts rutile above anatase, and hcp Co above bcc.", "The gap of a halide in r²SCAN is typically 25 to 35% too narrow, by our tests."], "caution": "Some of these results are doubtful; see the notes after them.", "values": {"net_doping_per_cm3": [1e+18, 1e+19, 1e+20, 1e+21], "seebeck_coefficient_microvolt_per_K": {"300 K": [842, 644, 445, 246], "600 K": [885, 687, 488, 289], "900 K": [904, 706, 507, 308]}, "seebeck_coefficient_with_scattering_by_density_of_states_microvolt_per_K": {"300 K": [817, 618, 420, 224], "600 K": [874, 675, 477, 278], "900 K": [900, 702, 503, 305]}, "conductivity_over_relaxation_time_1e18_per_ohm_m_s": {"300 K": [0.0036, 0.035, 0.35, 3.5], "600 K": [0.0025, 0.025, 0.24, 2.4], "900 K": [0.0018, 0.018, 0.18, 1.8]}, "fermi_level_below_the_valence_band_top_eV": {"300 K": [-0.2, -0.14, -0.08, -0.02], "600 K": [-0.45, -0.33, -0.21, -0.09], "900 K": [-0.71, -0.53, -0.35, -0.17]}, "conductivity_mass_in_electron_masses": {"300 K": [7.9, 7.9, 8.0, 8.2], "600 K": [11, 11, 12, 12], "900 K": [15, 15, 15, 16]}, "seebeck_mass_in_electron_masses": {"300 K": [15, 15, 15, 14], "600 K": [10, 10, 10, 10], "900 K": [8.0, 8.0, 8.0, 7.8]}, "highest_power_factor_over_relaxation_time_1e10_W_per_m_K2_s": {"300 K": 21, "600 K": 20, "900 K": 17}, "doping_at_that_power_factor_per_cm3": {"300 K": 1e+21, "600 K": 1e+21, "900 K": 1e+21}, "seebeck_coefficient_at_that_power_factor_microvolt_per_K": {"300 K": 246, "600 K": 289, "900 K": 308}, "gap_of_these_bands_eV": 6.25}, "structure": {"cell": {"a": 8.315}, "sites": [["Na", "4a", 0, 0, 0], ["Sb", "4b", 0.5, 0.5, 0.5], ["F", "24e", 0.2726, 0, 0]], "relaxed_in": "r²SCAN", "starting_structure": "a calculated one from the Materials Project"}, "ground_state": {"method": "r²SCAN", "program": "dft", "energy_above_hull_meV_per_atom": 7, "magnetic_order": "none"}, "notes_on_the_results": {"notes": ["The holes are so heavy that they may hop rather than move in bands, which the calculation assumes.", "The bands have a gap of 6.25 eV, against a gap of 6.26 eV without spin–orbit coupling.", "Within 0.3 eV of their top, the valence bands have maxima at Γ (one valley, shared by 2 bands) and at Γ (one valley, 0.03 eV lower).", "The highest power factor is sought among the dopings of 10¹⁷ to 10²¹ per cm³ that give the coefficient the carriers' own sign, and leave the Fermi level within 0.5 eV of the gap. At 300, 600 and 900 K it is still rising at one of those limits.", "The remaining notes are on the crystal's structure and ground state.", "The crystal lies 7 meV per atom above another structure of this formula, one built by analogy with a form of NaBiF₆, in space group R-3."]}, "run_times": {"this_property": ["r²SCAN+SOC single point with band energies (8 atoms, 4×4×4 k-mesh, bands at 20 k-points): 15 s on 4 vCPUs (Intel Xeon).", "r²SCAN+SOC single point with band energies (8 atoms, 4×4×4 k-mesh, bands at 38 k-points): 7 s on 16 vCPUs (AMD EPYC).", "BoltzTraP2, band interpolation and Boltzmann transport (8 atoms, 12 bands, 30 irreducible k-points): 8 s on 4 vCPUs (AMD EPYC).", "BoltzTraP2, band interpolation and search for valleys (8 atoms, 12 bands, 30 irreducible k-points): 3 s on 4 vCPUs (AMD EPYC).", "Together these used 3.6 vCPU-minutes."]}}